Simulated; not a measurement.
{"formula": "Ti4AuInC2", "space_group": "P-6m2", "property": "magnetic moments under pressure", "method": {"name": "r²SCAN, from cells of slightly less and more volume with the shape and atoms relaxed, at 0 K", "program": "dft", "known_error": "In our tests of r²SCAN on three strongly magnetic metals, the net moment's fall with pressure was within 12% of the measured one in two of them, but three times too small in YFe₂, and in 29 crystals whose d ln m/d ln V was 1 or more, another meta-GGA found no magnetic order in half, and typically differed by a factor of two in the rest."}, "notes": ["The values leave out spin–orbit coupling."], "caution": "The crystal's structure or ground state is in some doubt; see the notes after the results.", "structure": {"cell": {"a": 3.1, "c": 13.869}, "sites": [["Ti", "2g", 0, 0, 0.3249], ["Ti", "2h", "1/3", "2/3", 0.1609], ["Au", "1a", 0, 0, 0], ["In", "1d", "1/3", "2/3", 0.5], ["C", "2i", "2/3", "1/3", 0.2442]], "relaxed_in": "r²SCAN", "starting_structure": "a calculated one from the Open Quantum Materials Database"}, "values": {"log_moment_slope_with_log_volume": 2.71, "hydrostatic_bulk_modulus_GPa": 151}, "ground_state": {"method": "r²SCAN", "program": "dft", "energy_above_hull_meV_per_atom": 33, "magnetic_order": "ferromagnetic", "kind_of_order_is_decided_in_this_method": false}, "notes_on_the_results": {"notes": ["With 2% less and more volume (steps of 0.02 in ln V), and the shape and atoms relaxed, in the same magnetic order, the pressure changes by +3.17 and −2.88 GPa, which is a bulk modulus of 151 GPa. Each 1% of volume changes a by 0.33% and c by 0.35%.", "The integral of the spin density's size, which is 0.07 μB per atom, changes by −5.07% when squeezed and by +5.79% when stretched, so d ln m/d ln V is 2.71. The net moment changes by −0.023 and +0.026 μB per formula unit.", "The remaining notes are on the crystal's structure and ground state.", "The magnetic order is undecided, since a rougher run with opposed spins, which are slight within the atomic spheres, ended near or below parallel spins and wasn't followed up. DFT often gives a metal weak moments that the real one lacks, so this one's may not be real.", "Spin–orbit coupling takes the ground state's density of states at the Fermi level from 0.61 to 0.73 per eV per atom."]}, "run_times": {"this_property": ["r²SCAN relaxation in a fixed cell, 5 runs (8 atoms, 1,024 k-points, spin-polarised): from 13 s (1 step) to 54 s (4 steps) on 16 vCPUs (Intel Xeon), summing to 3.0 min."]}}